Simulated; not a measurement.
{"formula": "Cs2PdI6", "space_group": "Fm-3m", "property": "Raman spectrum", "method": {"name": "harmonic modes at Γ, from force constants by displacements in r²SCAN+rVV10", "program": "The DFT code, with our own scripts for the modes and their symmetries", "known_error": "In our tests on 8 metals, half of 23 measured Raman lines were met within 2.1%, but three were 13 to 15% off."}, "notes": ["Only a few kinds of bond are examined in naming a mode's motion, so it may also stretch others.", "The lines' areas aren't calculated.", "The k-points can move a metal's low modes far: in our tests a denser mesh raised one by half in one metal, and made a large imaginary one real in another.", "The values leave out spin–orbit coupling."], "caution": "Some of these results are doubtful; see the notes after them.", "structure": {"cell": {"a": 11.288}, "sites": [["Cs", "8c", 0.25, 0.25, 0.25], ["Pd", "4a", 0, 0, 0], ["I", "24e", 0.2398, 0, 0]], "relaxed_in": "r²SCAN+rVV10", "starting_structure": "a measured one from the Crystallography Open Database"}, "values": {"lines_allowed_by_symmetry": 4, "strongest_line_cm-1": null, "strongest_line_percent_of_area": null, "strongest_line_efficiency_1e-9_per_cm_per_sr": null, "total_efficiency_1e-9_per_cm_per_sr": null, "lines": [{"frequency_cm-1": 44, "symmetry": "T2g", "kinetic_energy_and_motion": "Cs 80%, I 20%"}, {"frequency_cm-1": 82, "symmetry": "T2g", "kinetic_energy_and_motion": "I 80%, Cs 20%; bends PdI₆ groups"}, {"frequency_cm-1": 110, "symmetry": "Eg", "kinetic_energy_and_motion": "I 100%; stretches Pd–I antisymmetrically"}, {"frequency_cm-1": 134, "symmetry": "A1g", "kinetic_energy_and_motion": "I 100%; stretches Pd–I symmetrically"}], "optical_modes_by_where_symmetry_allows_them": {"Raman": "A1g + Eg + 2T2g", "infrared": "3T1u", "neither Raman nor infrared": "T1g + T2u"}}, "ground_state": {"method": "r²SCAN+rVV10", "program": "dft", "energy_above_hull_meV_per_atom": 0, "magnetic_order": "none"}, "notes_on_the_results": {"notes": ["In r²SCAN+rVV10 the crystal has no gap, so any laser would be in resonance.", "A separate calculation of its harmonic spectrum, by frozen waves, found no imaginary mode at its own wavevectors.", "The remaining notes are on the crystal's structure and ground state.", "Learned potentials relaxed some other structures of this formula and put them higher, and DFT didn't calculate them, so one may still be lower.", "The ground state's bands, in r²SCAN+rVV10, touch or overlap only slightly, and that functional can close a real gap.", "Spin–orbit coupling takes the ground state's density of states at the Fermi level from 0.10 to 0.07 per eV per atom."]}, "run_times": {"this_property": ["r²SCAN+rVV10 finite-difference Γ-point phonons with their ground state (9 atoms, 7×7×7 k-mesh): 4.0 min on 16 vCPUs (Intel Xeon)."]}}